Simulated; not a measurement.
{"formula": "Cu5Ag", "space_group": "Cmmm", "property": "orbital make-up of the electronic states", "method": {"name": "r²SCAN, with Löwdin's projections of the states", "program": "our DFT code", "known_error": "In our tests on 61 crystals, our DFT code and VASP agreed within 0.05 eV on a centre and 1 point on a share nine times in ten, but another choice of orbitals often changes a share by 10 to 60% of itself, and typically moves a centre by 0.1 eV, or by 0.3 for an early metal's d and 0.7 for a metal's p."}, "notes": ["Our DFT code projects the states on free atoms' orbitals, made orthogonal by Löwdin's method, and our own script averages over energy, so counts and shares are approximate.", "A shell's centre is the mean energy of the middle 80% of its filled states, over all its element's atoms, and its marks are the means around their 10% and 90% points. Its count includes its share of the bonds, so a formally empty shell has one too.", "Energies are from the Fermi level, and states are counted down to −12 eV. A shell may have gaps between its marks, so its centre is a mean and needn't be a level. Weight in a distant band can pull a mark far out, and the centre too.", "Densities of states are of both spins, and are converged to about 5%, except beside narrow peaks and in dips. Those at the Fermi level are averaged over about 0.1 eV, so beside a steep edge they take in its tail."], "caution": "Some of these results are doubtful; see the notes after them.", "values": {"filled_shells": {"Cu 3d": {"electrons_per_atom": 9.8, "centre_eV": -2.88, "lower_mark_eV": -4.4, "upper_mark_eV": -1.8}, "Ag 4d": {"electrons_per_atom": 9.8, "centre_eV": -5.47, "lower_mark_eV": -6.4, "upper_mark_eV": -2.9}}, "states_at_the_fermi_level_per_eV_per_atom": 0.3, "mean_states_per_eV_per_atom_in_ranges_from_the_fermi_level": {"−1.5 to 0 eV": 0.32, "−0.3 to 0 eV": 0.28, "0 to 0.3 eV": 0.28, "0 to 1.5 eV": 0.26}, "shares_at_the_fermi_level_percent": {"Cu 3d": 28, "Ag 4d": 3, "the rest": 69}, "states_at_the_fermi_level_per_eV_per_atom_of_its_element": {"Cu 3d": 0.099, "Ag 4d": 0.059}}, "structure": {"cell": {"a": 3.687, "b": 10.983, "c": 3.687}, "sites": [["Cu", "2a", 0, 0, 0], ["Cu", "4i", 0, 0.3276, 0], ["Cu", "4j", 0, 0.1725, 0.5], ["Ag", "2c", 0.5, 0, 0.5]], "relaxed_in": "r²SCAN", "starting_structure": "a calculated one from the Open Quantum Materials Database"}, "ground_state": {"method": "r²SCAN", "program": "our DFT code", "energy_above_hull_meV_per_atom": 72, "magnetic_order": "none"}, "notes_on_the_results": {"notes": ["Within 1.5 eV of the Fermi level the density of states, per eV and atom and averaged over about 0.1 eV, is highest (0.46) at the lower end of that range. Within 1.5 eV of the Fermi level it is lowest (0.24) at the upper end of that range.", "The rest of the states lies in shells that aren't named, such as most elements' outer s, or in no orbital, as between the atoms. At the Fermi level it is so large that the named shells are a poor description. Most metals' empty p shells aren't projected on, so their neighbours' counts and shares take in part of that weight."]}, "run_times": {"this_property": ["Our DFT code, r²SCAN single point with density of states (6 atoms, 10×10×10 k-mesh, 6,498-point k-mesh for the density of states): 39 s on 16 vCPUs (Intel Xeon)."]}}